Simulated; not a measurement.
{"series": "Core levels after adsorption of H2S and the thiols, RSH, on bare CoSi₂(111), ending in a Si–Co–Si trilayer", "what_changes": "the group R", "about": "These values are gathered from the members' own records, and the series may have further members that aren't given here. A pair of members is compared in the methods that have both. The methods disagree on it if two put it in opposite orders, each by more than any stated margin, and it's otherwise too close to tell if one is within that margin. Signs are counted likewise. A percentage is null where the mean size is within the margin. Agreement between methods doesn't show that they're right.", "quantities": [{"quantity": "S 2p3/2 binding energy from the Fermi level, in eV", "methods_and_checks": ["Plane-wave PAW DFT in VASP 6.6.1, as the difference of total energies with and without a core hole, corrected on a surface for the hole's periodic images. Each functional takes the same structure, which r²SCAN+rVV10 in our DFT code relaxed, mostly from a learned potential's proposal. Each element's binding energies are tied to one measured line, so the functionals' agreement on their size shows little, and it's their changes between members that test them. The runs have a frozen core, and on our test molecules r²SCAN's 2p shifts of Al, Si, P and S were on average 6 to 7% larger than all-electron PySCF's, by up to 0.6 eV, and some metals' were off by as large a share or more. A small shift whose initial- and final-state parts nearly cancel can be off by a larger one. A member with unlike atoms of an element gives the sort that its note names. Unless the quantity names an element, that atom can be of another element from one member to the next, as the one that binds comes first. Outside metals each face has its own zero, its vacuum level, so a change of binding energy between faces includes that of their potentials, and spectra wouldn't show it as it stands. Members can differ in their site and coverage, and their own records have the known errors."], "members": [{"member": "H2S", "note": "2p3/2 of S in H2S, bonded to 2 H, and to Co of the surface; its sort is unchecked against measurements", "r²SCAN": 163.87, "RPBE": 163.86, "PBEsol": 163.85}, {"member": "MeSH", "note": "2p3/2 of S in MeSH, bonded to H and C, and to Co of the surface; its sort is unchecked against measurements", "r²SCAN": 163.68, "RPBE": 163.68, "PBEsol": 163.69}, {"member": "EtSH", "note": "2p3/2 of S in EtSH, bonded to H and C, and to Co of the surface; its sort is unchecked against measurements", "r²SCAN": 163.55, "RPBE": 163.57, "PBEsol": 163.58}, {"member": "BuSH", "note": "2p3/2 of S in BuSH, bonded to H and C, and to Co of the surface; its sort is unchecked against measurements", "r²SCAN": 163.51, "RPBE": 163.53, "PBEsol": 163.54}], "agreement": {"margin": 0.1, "all methods": {"on_each_member's_sign": {"agree": 4, "disagree": 0}, "on_each_pair's_order": {"agree": 5, "disagree": 0, "too_close_to_tell": 1}}, "RPBE against r²SCAN": {"on_each_member's_sign": {"agree": 4, "disagree": 0}, "on_each_pair's_order": {"agree": 5, "disagree": 0, "too_close_to_tell": 1}, "mean_difference": 0.0075, "mean_absolute_difference_as_percent_of_the_mean_size": 0.0, "mean_absolute_difference_in_changes_between_members_as_percent_of_their_mean_size": 9.1}, "PBEsol against r²SCAN": {"on_each_member's_sign": {"agree": 4, "disagree": 0}, "on_each_pair's_order": {"agree": 5, "disagree": 0, "too_close_to_tell": 1}, "mean_difference": 0.0125, "mean_absolute_difference_as_percent_of_the_mean_size": 0.0, "mean_absolute_difference_in_changes_between_members_as_percent_of_their_mean_size": 14.0}}}, {"quantity": "shift of the named atom's line from the free molecule's, in eV", "methods_and_checks": ["Plane-wave PAW DFT in VASP 6.6.1, as the difference of total energies with and without a core hole, corrected on a surface for the hole's periodic images. Each functional takes the same structure, which r²SCAN+rVV10 in our DFT code relaxed, mostly from a learned potential's proposal. Each element's binding energies are tied to one measured line, so the functionals' agreement on their size shows little, and it's their changes between members that test them. The runs have a frozen core, and on our test molecules r²SCAN's 2p shifts of Al, Si, P and S were on average 6 to 7% larger than all-electron PySCF's, by up to 0.6 eV, and some metals' were off by as large a share or more. A small shift whose initial- and final-state parts nearly cancel can be off by a larger one. A member with unlike atoms of an element gives the sort that its note names. Unless the quantity names an element, that atom can be of another element from one member to the next, as the one that binds comes first. Outside metals each face has its own zero, its vacuum level, so a change of binding energy between faces includes that of their potentials, and spectra wouldn't show it as it stands. Members can differ in their site and coverage, and their own records have the known errors."], "members": [{"member": "H2S", "note": "2p3/2 of S in H2S, bonded to 2 H, and to Co of the surface; counted from free H2S's S bonded to 2 H; its sort is unchecked against measurements", "r²SCAN": -1.04, "RPBE": -1.29, "PBEsol": -1.15}, {"member": "MeSH", "note": "2p3/2 of S in MeSH, bonded to H and C, and to Co of the surface; counted from free MeSH's S bonded to H and C; its sort is unchecked against measurements", "r²SCAN": -0.49, "RPBE": -0.71, "PBEsol": -0.62}, {"member": "EtSH", "note": "2p3/2 of S in EtSH, bonded to H and C, and to Co of the surface; counted from free EtSH's S bonded to H and C; its sort is unchecked against measurements", "r²SCAN": -0.33, "RPBE": -0.53, "PBEsol": -0.44}, {"member": "BuSH", "note": "2p3/2 of S in BuSH, bonded to H and C, and to Co of the surface; counted from free BuSH's S bonded to H and C; its sort is unchecked against measurements", "r²SCAN": -0.24, "RPBE": -0.43, "PBEsol": -0.34}], "agreement": {"margin": 0.1, "all methods": {"on_each_member's_sign": {"agree": 4, "disagree": 0}, "on_each_pair's_order": {"agree": 5, "disagree": 0, "too_close_to_tell": 1}}, "RPBE against r²SCAN": {"on_each_member's_sign": {"agree": 4, "disagree": 0}, "on_each_pair's_order": {"agree": 5, "disagree": 0, "too_close_to_tell": 1}, "mean_difference": -0.215, "mean_absolute_difference_as_percent_of_the_mean_size": 41.0, "mean_absolute_difference_in_changes_between_members_as_percent_of_their_mean_size": 7.8}, "PBEsol against r²SCAN": {"on_each_member's_sign": {"agree": 4, "disagree": 0}, "on_each_pair's_order": {"agree": 5, "disagree": 0, "too_close_to_tell": 1}, "mean_difference": -0.112, "mean_absolute_difference_as_percent_of_the_mean_size": 21.4, "mean_absolute_difference_in_changes_between_members_as_percent_of_their_mean_size": 3.5}}}, {"quantity": "shift from the substrate's own line, of a surface atom that the species has changed, in eV", "methods_and_checks": ["Plane-wave PAW DFT in VASP 6.6.1, as the difference of total energies with and without a core hole, corrected on a surface for the hole's periodic images. Each functional takes the same structure, which r²SCAN+rVV10 in our DFT code relaxed, mostly from a learned potential's proposal. Each element's binding energies are tied to one measured line, so the functionals' agreement on their size shows little, and it's their changes between members that test them. The runs have a frozen core, and on our test molecules r²SCAN's 2p shifts of Al, Si, P and S were on average 6 to 7% larger than all-electron PySCF's, by up to 0.6 eV, and some metals' were off by as large a share or more. A small shift whose initial- and final-state parts nearly cancel can be off by a larger one. A member with unlike atoms of an element gives the sort that its note names. Unless the quantity names an element, that atom can be of another element from one member to the next, as the one that binds comes first. Outside metals each face has its own zero, its vacuum level, so a change of binding energy between faces includes that of their potentials, and spectra wouldn't show it as it stands. Members can differ in their site and coverage, and their own records have the known errors."], "members": [{"member": "H2S", "note": "2p3/2 of surface Co bonded to 7 Si, and to S of the species; its sort is unchecked against measurements", "r²SCAN": -0.15, "RPBE": -0.16, "PBEsol": -0.14}, {"member": "MeSH", "note": "2p3/2 of surface Co bonded to 7 Si, and to S of the species; its sort is unchecked against measurements", "r²SCAN": -0.14, "RPBE": -0.15, "PBEsol": -0.13}, {"member": "EtSH", "note": "2p3/2 of surface Co bonded to 7 Si, and to S of the species; its sort is unchecked against measurements", "r²SCAN": -0.14, "RPBE": -0.15, "PBEsol": -0.13}, {"member": "BuSH", "note": "2p3/2 of surface Co bonded to 7 Si, and to S of the species; its sort is unchecked against measurements", "r²SCAN": -0.15, "RPBE": -0.17, "PBEsol": -0.15}], "agreement": {"margin": 0.1, "all methods": {"on_each_member's_sign": {"agree": 4, "disagree": 0}, "on_each_pair's_order": {"agree": 0, "disagree": 0, "too_close_to_tell": 6}}, "RPBE against r²SCAN": {"on_each_member's_sign": {"agree": 4, "disagree": 0}, "on_each_pair's_order": {"agree": 0, "disagree": 0, "too_close_to_tell": 6}, "mean_difference": -0.0125, "mean_absolute_difference_as_percent_of_the_mean_size": 8.6, "mean_absolute_difference_in_changes_between_members_as_percent_of_their_mean_size": null}, "PBEsol against r²SCAN": {"on_each_member's_sign": {"agree": 4, "disagree": 0}, "on_each_pair's_order": {"agree": 0, "disagree": 0, "too_close_to_tell": 6}, "mean_difference": 0.0075, "mean_absolute_difference_as_percent_of_the_mean_size": 5.2, "mean_absolute_difference_in_changes_between_members_as_percent_of_their_mean_size": null}}}, {"quantity": "C 1s binding energy from the Fermi level, in eV", "methods_and_checks": ["Plane-wave PAW DFT in VASP 6.6.1, as the difference of total energies with and without a core hole, corrected on a surface for the hole's periodic images. Each functional takes the same structure, which r²SCAN+rVV10 in our DFT code relaxed, mostly from a learned potential's proposal. Each element's binding energies are tied to one measured line, so the functionals' agreement on their size shows little, and it's their changes between members that test them. The runs have a frozen core, and on our test molecules r²SCAN's 2p shifts of Al, Si, P and S were on average 6 to 7% larger than all-electron PySCF's, by up to 0.6 eV, and some metals' were off by as large a share or more. A small shift whose initial- and final-state parts nearly cancel can be off by a larger one. A member with unlike atoms of an element gives the sort that its note names. Unless the quantity names an element, that atom can be of another element from one member to the next, as the one that binds comes first. Outside metals each face has its own zero, its vacuum level, so a change of binding energy between faces includes that of their potentials, and spectra wouldn't show it as it stands. Members can differ in their site and coverage, and their own records have the known errors."], "members": [{"member": "MeSH", "note": "1s of C in MeSH, bonded to 3 H and S; its sort is unchecked against measurements", "r²SCAN": 284.77, "RPBE": 284.78, "PBEsol": 284.78}, {"member": "EtSH", "note": "1s of C in EtSH, bonded to 2 H, C and S; its sort is unchecked against measurements", "r²SCAN": 284.83, "RPBE": 284.85, "PBEsol": 284.9}, {"member": "BuSH", "note": "1s of C in BuSH, bonded to 2 H, C and S; its sort is unchecked against measurements", "r²SCAN": 284.71, "RPBE": 284.73, "PBEsol": 284.77}], "agreement": {"margin": 0.1, "all methods": {"on_each_member's_sign": {"agree": 3, "disagree": 0}, "on_each_pair's_order": {"agree": 1, "disagree": 0, "too_close_to_tell": 2}}, "RPBE against r²SCAN": {"on_each_member's_sign": {"agree": 3, "disagree": 0}, "on_each_pair's_order": {"agree": 1, "disagree": 0, "too_close_to_tell": 2}, "mean_difference": 0.0167, "mean_absolute_difference_as_percent_of_the_mean_size": 0.0, "mean_absolute_difference_in_changes_between_members_as_percent_of_their_mean_size": null}, "PBEsol against r²SCAN": {"on_each_member's_sign": {"agree": 3, "disagree": 0}, "on_each_pair's_order": {"agree": 1, "disagree": 0, "too_close_to_tell": 2}, "mean_difference": 0.0467, "mean_absolute_difference_as_percent_of_the_mean_size": 0.0, "mean_absolute_difference_in_changes_between_members_as_percent_of_their_mean_size": null}}}]}